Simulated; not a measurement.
{"material": "amorphous Ta₆₇Ge₂₄Ba₉ oxide", "nominal_atomic_percent": {"Ba": 2.77, "Ge": 7.4, "O": 69.18, "Ta": 20.65}, "how_its_cells_were_made": "The learned potential PET-MAD-S 1.6 cooled 6 melts of about 97 atoms (starting temperature 4200 to 4500 K) at 92 to 98 K/ps, with its pressure corrected to DFT's, to 45% of their starting temperature, and then to 300 K in a few ps. VASP, in r²SCAN+rVV10 without spin, then relaxed each glass's atoms and volume at 0 K. Springs kept the hot anions from pairing. So fast a quench leaves more disorder than a real glass has, and the composition may really crystallise or unmix.", "cells": 6, "density": {"method": "The volume that VASP's r²SCAN+rVV10 gave after the learned potential's quench.", "known_error": "It was 4% from the measured density (root mean square) in 45 oxide glasses and dense films.", "g_per_cm3": 6.71}, "thermal_conductivity": {"method": "Calculated by the harmonic theory of Allen and Feldman, in r²SCAN+rVV10 without spin, by our plane-wave PAW DFT code. That relaxed each cell's atoms again at its volume, to 0.003 eV/Å, and found its force constants by perturbation theory, at 500 eV and Γ. They were interpolated to 4×4×4 wavevectors, with the long-ranged forces of the Born charges. A mode's diffusivity sums its couplings to the others by the heat flux, and we gave that sum's delta function a Gaussian's standard deviation of 1.1 meV, which is four spacings of the lower half of the modes. The modes have Bose–Einstein statistics, and the structure is frozen at every temperature. Anharmonicity, the long free paths of sound waves, any electrons' heat and a film's interfaces are left out.", "known_error": "It usually reads low, and it failed its check on films. For about 55 bulk oxide glasses at room temperature, it gave a median 0.8 of the measured value, and 0.65 to 1.1 for eight in ten. About a quarter of those were measured as diffusivities, which we multiplied by our own heat capacities. For 19 oxide and nitride films the median was 0.8 too, but that range was 0.5 to 1.6, and it predicted the changes between one laboratory's films no better than assuming none. In–Zn and In–Ga–Zn oxides read 0.45 to 0.75, and no oxide of Hf or Zr could be checked. Other temperatures are nearly unchecked, and the cold values can be much lower still, as Si₃N₄'s was at 100 K.", "numerical_tests": "In tests on three to fourteen oxide cells each, other k-points, a higher cutoff or HSE06 moved the value at 300 K by under 2%. Twice the atoms moved Al₂O₃'s by 2%, and SiO₂'s by −1 ± 8%. VASP's force constants, with our own sum, agreed within 3% in two cells.", "cautions": ["Some of these results are doubtful; see the notes after them."], "at_300_k_w_per_m_k": 0.612, "its_standard_error_over_the_cells": 0.01, "by_cell_at_300_k_w_per_m_k": {"1": 0.627, "2": 0.583, "3": 0.616, "4": 0.582, "5": 0.651, "6": 0.614}, "thermal_diffusivity_at_300_k_mm2_per_s": 0.287, "by_temperature_w_per_m_k": {"100 K": 0.334, "150 K": 0.44, "200 K": 0.516, "250 K": 0.571, "300 K": 0.612, "400 K": 0.667, "500 K": 0.699, "600 K": 0.719}, "notes_on_the_results": {"cautions": ["In cell 5, some interpolated modes away from Γ are imaginary, and are left out."]}}, "minimum_thermal_conductivity": {"method": "Cahill and Pohl's formula, for comparison, with the speeds of sound from Voigt's averages of VASP's r²SCAN+rVV10 elastic constants. For those a learned potential proposed how the ions follow a strain.", "known_error": "For about 75 oxides and nitrides, the value at 300 K was a median 1.0 times the measured one, and 0.7 to 1.6 for eight in ten. Such cells' Young's moduli average about a fifth under the measured ones, so the speeds are probably a tenth low.", "longitudinal_and_transverse_speeds_km_per_s": [3.94, 2.18], "at_300_k_w_per_m_k": 0.73, "at_high_temperature_w_per_m_k": 0.78}, "thermodynamics": {"method": "Our harmonic sums over the same r²SCAN+rVV10 modes of our DFT code, at constant volume.", "known_error": "They weren't checked against measurements. They leave out anharmonicity, expansion, the glass transition and the configurational entropy.", "heat_capacity_j_per_g_k": {"100 K": 0.143, "150 K": 0.205, "200 K": 0.253, "250 K": 0.29, "300 K": 0.318, "400 K": 0.356, "500 K": 0.379, "600 K": 0.393}, "vibrational_entropy_at_300_k_j_per_k_and_mole_of_atoms": 20.7, "zero_point_energy_mev_per_atom": 71.8}, "vibrations": {"method": "Our sums over the same harmonic r²SCAN+rVV10 modes and Allen–Feldman diffusivities of our DFT code, with the cells pooled. A participation ratio is 1 where all atoms share a mode's energy equally.", "known_error": "They weren't checked against measurements. In four cells of various glasses, VASP's wavenumbers agreed within about 5 cm⁻¹ (root mean square). So small a cell describes the lowest band poorly, and overstates a localised mode's participation ratio.", "columns": ["per cent of the modes", "their mean diffusivity in mm²/s", "per cent of the conductivity at 300 K", "their mean participation ratio at Γ", "per cent of the infrared intensity at Γ, by the Born charges of every cell"], "by_wavenumber_per_cm": {"0 to 100": [12.3, 0.464, 26.9, 0.23, 1.0], "100 to 200": [17.5, 0.306, 24.3, 0.36, 5.0], "200 to 300": [16.4, 0.273, 18.8, 0.39, 12.2], "300 to 400": [13.1, 0.249, 12.3, 0.34, 13.1], "400 to 500": [10.6, 0.169, 5.9, 0.24, 10.4], "500 to 600": [7.7, 0.157, 3.3, 0.16, 14.9], "600 to 700": [6.5, 0.228, 3.3, 0.15, 19.5], "700 to 800": [6.1, 0.245, 2.7, 0.18, 15.4], "800 to 900": [4.8, 0.263, 1.7, 0.18, 5.2], "900 to 1000": [4.5, 0.141, 0.7, 0.12, 3.0], "1000 to 1100": [0.5, 0.035, 0.0, 0.06, 0.4]}}, "dielectric_response": {"method": "Perturbation theory in r²SCAN+rVV10 by our DFT code, on a shifted 2×2×2 mesh, with the ions' part from the harmonic modes at Γ. One soft mode can dominate that part in a cell, so these are medians over every cell.", "known_error": "These weren't themselves checked against measurements. In 356 oxide cells both constants were a median 2% above those of a method in VASP, whose static constant erred by about 25% against measured oxides. That one was 1.6 to 1.8 times too high for five of nine films with much La or Zr, and only 0.4 to 0.6 of the four highest measured constants, those of Nb₂O₅, SrTa₂O₆, LaLuO₃ and a bismuth borate.", "electronic_dielectric_constant": 3.86, "static_dielectric_constant": 16.4, "mean_born_charges_e": {"Ba": 2.88, "Ge": 3.81, "O": -2.31, "Ta": 5.95}}, "run_times": ["r²SCAN+rVV10 relaxation, perturbation theory with a field and Allen–Feldman sums in our DFT code, 6 runs (97 to 98 atoms): 576 to 687 s each on 16 vCPUs (AMD EPYC)."]}